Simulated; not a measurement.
{"formula": "FePd2Au2", "space_group": "I4/mmm", "property": "relaxed structure and formation energy", "method": {"name": "r²SCAN", "program": "dft", "known_error": "On magnetic metals in our tests, it missed measured formation enthalpies by 0.08 eV per atom and volumes by 2% on average. Its competing phases and elements may have used any of our builds. Put on one zero, their energies agreed within 0.13 meV per atom in nine of ten, but about one magnetic run in fifty ended in another state."}, "notes": ["A learned potential took the relaxation's first steps, and DFT finished it. No distortion of lower symmetry was looked for, except any that an order of spins or orbitals brings, so the crystal may be unstable against one.", "The values with spin–orbit coupling rest on a further run, with no atom moved and the spins started along c. All the others leave it out.", "The hull is built from a list of measured and predicted phases of these elements, in the same method. Most of those were relaxed by a learned potential and then loosely by DFT, which in a few left the potential's cell as it was.", "In our tests the cohesive energies of 22 transition metals missed by 0.4 eV per atom on average, and a compound carries its elements' errors in proportion.", "The states at the Fermi level are averaged over about 0.1 eV.", "The formation energy is relative to ferromagnetic bcc Fe, fcc Pd (ferromagnetic in r²SCAN, unlike the real metal; the moments lower that metal by about 10 meV per Pd atom) and fcc Au.", "Our list of phases has no other structure of this formula, so none was compared.", "r²SCAN puts the magnetic metals Cr, Fe and Co too low in energy beside many of their compounds, so one that has been made can seem unstable, most of all where that element is among its competing phases. In our tests, the formation energies of CoSb, Co₂P, Zr₂Co, HfCo₂, FeGe, FeSi and Cr₃Si lay about 0.1 to 0.2 eV per atom above measured ones, but those of Pt's alloys with Cr or Fe (CrPt₃, FePt, FePt₃ and Fe₃Pt) lay about as far below.", "r²SCAN can give a metal moments that are too large, or that the real one lacks, and can choose the wrong order."], "caution": "Some of these results are doubtful; see the notes after them.", "values": {"formation_energy_eV_per_atom": -0.129, "energy_above_hull_meV_per_atom": 3, "cohesive_energy_eV_per_atom": 4.07, "band_gap_eV": 0.0, "states_at_fermi_level_per_eV_per_atom": 0.4, "unenhanced_sommerfeld_coefficient_mJ_per_K2_per_mol_of_atoms": 0.94, "density_g_per_cm3": 14.12, "volume_Å3_per_atom": 15.58, "magnetic_order": "antiferromagnetic", "kind_of_order_is_decided_in_this_method": false, "net_moment_μB_per_formula_unit": 0.0, "formation_energy_with_spin_orbit_eV_per_atom": -0.128, "band_gap_with_spin_orbit_eV": 0.0, "states_at_fermi_level_with_spin_orbit_per_eV_per_atom": 0.41, "dimensions_of_bonding": 3, "is_polar": false, "nearest_neighbours_Å": {"Fe–Pd": 2.59, "Pd–Au": 2.86}, "neighbours": {"Fe": "8 Pd at 2.59 Å and 4 Fe at 2.91 Å [distorted cuboctahedron]", "Pd": "4 Fe at 2.59 Å, 4 Au at 2.86 Å and 4 Pd at 2.91 Å", "Au": "4 Pd at 2.86 Å and 8 Au (4 at 2.91 and 4 at 2.92 Å) [cuboctahedron]"}, "shortest_distances_of_other_pairs_Å": {"Fe–Au": 3.58}, "lowest_mixture_of_other_formulas": [{"formula": "FePd2Au", "space_group": "P4/mmm", "share_of_atoms": 0.615, "formation_energy_eV_per_atom": -0.16, "structure_is_from": "OQMD"}, {"formula": "Pd3Au8", "space_group": "C2/m", "share_of_atoms": 0.339, "formation_energy_eV_per_atom": -0.099, "structure_is_from": "Alexandria"}, {"formula": "Fe", "share_of_atoms": 0.046}], "energy_above_that_mixture_meV_per_atom": 3}, "structure": {"cell": {"a": 2.907, "c": 18.445}, "sites": [["Fe", "2a", 0, 0, 0], ["Pd", "4e", 0, 0, 0.4142], ["Au", "4e", 0, 0, 0.1939]], "relaxed_in": "r²SCAN", "before_relaxation": {"source": "a calculated one from the Alexandria database", "space_group": "I4/mmm", "cell": {"a": 2.913, "c": 18.782}, "sites": [["Fe", "2a", 0, 0, 0], ["Pd", "4e", 0, 0, 0.4135], ["Au", "4e", 0, 0, 0.1942]]}}, "notes_on_the_results": {"notes": ["The magnetic order is undecided, since the lowest states are too close to rank with confidence."]}, "run_times": {"relaxation_and_ground_state": ["The learned potential PET-OMat, first guess at the structure, which DFT may not use (5 atoms): 15 s on 4 vCPUs (AMD EPYC).", "r²SCAN single point, 9 runs: from 7 s (5 atoms, 675 k-points, light settings) to 26 s (10 atoms, 392 k-points, spin-polarised, light settings) on 4 vCPUs, summing to 2.2 min.", "r²SCAN single point, 9 runs (spin-polarised): from 9 s (10 atoms, 400 k-points, light settings) to 66 s (20 atoms, 400 k-points, light settings) on 16 vCPUs (AMD EPYC), summing to 4.0 min.", "r²SCAN relaxation (5 atoms, 484 k-points, spin-polarised, 7 steps): 26 s on 4 vCPUs (AMD EPYC).", "r²SCAN relaxation (10 atoms, 315 k-points, spin-polarised, 6 steps): 25 s on 16 vCPUs (AMD EPYC).", "r²SCAN single point with band energies (10 atoms, 576 k-points, bands at 155 k-points, spin-polarised): 18 s on 16 vCPUs (AMD EPYC).", "r²SCAN single point with density of states (10 atoms, 162 k-points, 1,296-point k-mesh for the density of states, spin-polarised): 15 s on 16 vCPUs (AMD EPYC).", "r²SCAN+SOC single point with density of states (10 atoms, 162 k-points, 1,296-point k-mesh for the density of states): 47 s on 16 vCPUs (AMD EPYC).", "Together these used 1.7 vCPU-hours."]}}